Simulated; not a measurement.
{"formula": "BaAgAs", "space_group": "P6_3/mmc", "property": "point defect", "of": {"defect": "As vacancy"}, "method": {"name": "r²SCAN+rVV10 supercell at one k-point, searched from several starting structures in PBEsol, corrected for its size, and set against HSE06's band edges", "program": "VASP 6.6.1, with our DFT code for the band edges and the permittivity, and pydefect 0.10.1 for the correction", "known_error": "Seven anion vacancies' levels were 0.6 eV from measured ones on average; formation energies were 0.5 eV off for Schottky and Frenkel pairs, nearly all in halides, and a like calculation of neutral oxygen vacancies was 0.8 eV off."}, "caution": "Some of these results are doubtful; see the notes after them.", "structure": {"cell": {"a": 4.607, "c": 8.91}, "sites": [["Ba", "2a", 0, 0, 0], ["Ag", "2c", "1/3", "2/3", 0.25], ["As", "2d", "1/3", "2/3", 0.75]], "relaxed_in": "r²SCAN+rVV10", "starting_structure": "a measured one from the Crystallography Open Database"}, "values": {"host_band_gap_eV": 0.69, "stable_charges": null, "transition_levels": [{"charges": "+1/0", "above_valence_band_eV": null, "below_conduction_band_eV": null}], "formation_energy_with_fermi_level_at_valence_band_top_eV": {"+2": 2.17, "+1": 1.65, "0": null}, "formation_energy_with_fermi_level_in_mid_gap_eV": null, "growth_for_these_energies": {"favours_the_defect": "most", "chemical_potentials_from_elements_at_0_K_eV": {"As": -1.76}, "in_equilibrium_with": ["elemental Ag", "solid Ba₃As₂ (structure by analogy)"]}, "opposite_growth": {"chemical_potentials_from_elements_at_0_K_eV": {"As": -0.17}, "in_equilibrium_with": ["elemental Ag", "solid BaAs₃ from the Materials Project"], "adds_to_formation_energy_eV": 1.59}, "unpaired_electrons": {"+1": 0, "0": 1}}, "ground_state": {"method": "r²SCAN+rVV10", "program": "our DFT code", "energy_above_hull_meV_per_atom": 0, "magnetic_order": "none"}, "notes_on_the_results": {"notes": ["Charges from +3 to −1 were calculated, in a supercell of 48 atoms whose images lie 12.0 Å apart. There, at one mean-value k-point, away from Γ, VASP relaxed 13 defect structures with PBEsol, and then, with r²SCAN+rVV10, the best at each charge that the defect held. A relaxation stops, often at its first step in the second functional, once it is predicted to gain under 4 meV more in the first or 8 meV in the second, and that gain is counted. One that runs out of steps may have up to 50 meV left. The size correction (after Kumagai and Oba) uses a static permittivity of 20 to 22 by axis, from our DFT code's perturbation theory with r²SCAN. That functional gives this crystal a direct gap of only 0.41 eV, so the permittivity is a rough one, from a coarse k-mesh that avoids the points of high symmetry.", "Aligned by the mean electrostatic potential, HSE06's valence-band top lies 0.20 eV below r²SCAN+rVV10's, and its conduction-band bottom 0.19 eV above r²SCAN+rVV10's, whose gap is 0.30 eV with the supercell's settings. Unless it is said below, a deep level stays put while those edges move, so its depth changes by that edge's shift.", "At a charge of 0 the electron has a wide orbital made of the band's own states, so that electron's energy is counted from the conduction-band bottom, and moves with it from r²SCAN to HSE06.", "At a charge of +1, its 3 nearest Ag (at first 2.66 Å away) move about 0.05 Å outwards. At a charge of 0, with one unpaired electron and 30% of the atoms' spin on two Ag, its 3 nearest Ag (at first 2.66 Å away) move by under 0.05 Å on average.", "A separate search, for the crystal's neutral vacancies, which our DFT code relaxed from a learned potential's guesses, found this defect lower, with a formation energy at the valence-band top of 1.20 eV at a charge of 0. So which charges are stable isn't settled, nor is any level or energy that this undercuts.", "These numbers aren't settled, and are only for information. The charges that came out stable are +1 and 0. With the Fermi level at the valence-band top, the formation energy came out at 2.25 eV at a charge of 0. Counted from the valence-band top, the runs put the level (+1/0) at 0.60 eV. In mid-gap the formation energy came out at 1.99 eV.", "With the Fermi level at the valence-band top, the formation energy is 2.99 eV at a charge of +3 and 3.06 eV at −1. By these runs those charges are never stable, and in a larger cell the defect may not keep them.", "At a charge of +2, where it isn't stable, the last carriers may be the band's own, which only so small a cell holds near the defect.", "The remaining notes are on the crystal's structure and ground state.", "In r²SCAN+rVV10, a gap as narrow as this crystal's is often half the real one, or less."]}, "run_times": {"this_property": ["Our DFT code, r²SCAN single point, 2 runs (6 atoms): 6 s (75 k-points) and 8 s (320 k-points) on 4 vCPUs (AMD EPYC).", "Our DFT code, r²SCAN single point with band energies, 2 runs (6 atoms, 196 k-points): 8 s (bands at 3 k-points) and 19 s (bands at 76 k-points) on 4 vCPUs (AMD EPYC).", "Our DFT code, HSE06 single point (6 atoms, 108 k-points): 23 s on 16 vCPUs (Intel Xeon).", "Our DFT code, r²SCAN single point with band energies (6 atoms, 196 k-points, bands at 4 k-points): 10 s on 4 vCPUs (Intel Xeon).", "Our DFT code, r²SCAN DFPT permittivity and Born charges with their ground state (6 atoms, 75 k-points): 5.0 min on 4 vCPUs (Intel Xeon).", "Our DFT code, r²SCAN DFPT Γ-point phonons with their ground state (6 atoms, 75 k-points): 16 min on 4 vCPUs (Intel Xeon).", "pydefect, finite-size charge corrections, 15 runs: 2 to 3 s each on 4 vCPUs (AMD EPYC), summing to 33 s.", "Its runs, timed or not, include those on the perfect crystal, and any on an element, but not those behind its hull of competing phases."]}}